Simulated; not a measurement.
{"formula": "Y3Al3Cr2O12", "space_group": "Ia-3d", "property": "effective masses", "method": {"name": "r²SCAN+U without spin–orbit coupling or phonons, as the bare bands' conductivity masses, averaged over each edge's carriers at 300 K", "program": "The DFT code and BoltzTraP2 26.3.1"}, "notes": ["The distance to the next band is the least at one k-point, among the states within 0.1 eV of the edge.", "A density-of-states mass is that of one band with both spins which would hold as many carriers.", "The moments are held in their order, which a real crystal may have lost at 300 K. Another order, even of nearly the same energy, can halve or double a heavy mass.", "These masses can depend strongly on the U, and with the same U two codes differed by a quarter in one of our tests. Real carriers in such a crystal may hop as small polarons, which are left out.", "Coordinates of k are in the reciprocal axes of the conventional cell.", "The remaining notes are on the crystal's structure and ground state.", "In our tests on oxides, the gap in r²SCAN with a U missed measured ones by 0.5 eV on average, and was about as often too wide as too narrow.", "r²SCAN+U can choose the wrong magnetic order, or give one to a crystal that really has none."], "caution": "Some of these results are doubtful; see the notes after them.", "values": {"electron_mass_mₑ": 4.9, "electron_density_of_states_mass_mₑ": 7.3, "effective_density_of_conduction_states_at_300_K_per_cm3": 5e+20, "conduction_bottom_at": "near k = (0.38, 0.38, 0.03)", "distance_to_the_next_conduction_band_of_its_spin_eV": 0.0, "distance_to_the_conduction_bottom_of_the_other_spin_eV": 0.4, "hole_mass_mₑ": 3.7, "hole_density_of_states_mass_mₑ": 4.0, "effective_density_of_valence_states_at_300_K_per_cm3": 2e+20, "valence_top_at": "Γ", "distance_to_the_next_valence_band_of_its_spin_eV": 0.0, "distance_to_the_valence_top_of_the_other_spin_eV": 1.39}, "structure": {"cell": {"a": 12.14}, "sites": [["Y", "24c", 0.125, 0, 0.25], ["Al", "24d", 0.375, 0, 0.25], ["Cr", "16a", 0, 0, 0], ["O", "96h", 0.031, 0.0539, 0.6527]], "relaxed_in": "r²SCAN+U (U = 1 eV on Cr)", "starting_structure": "a calculated one from the Materials Project"}, "ground_state": {"method": "r²SCAN+U", "program": "dft", "energy_above_hull_meV_per_atom": 0, "magnetic_order": "ferromagnetic", "kind_of_order_is_decided_in_this_method": false}, "notes_on_the_results": {"notes": ["Three bands of one spin meet at the valence top, to within 5 meV.", "The remaining notes are on the crystal's structure and ground state.", "The magnetic order is undecided, since the lowest states are too close to rank with confidence.", "The gap depends on the order: in r²SCAN+U and on the same k-points, another state, with opposed spins and no net moment, has a gap that is 0.30 eV wider."], "on_the_method": {"known_error": "We have no test on magnets or on bands as narrow as its electrons' and holes', whose masses depend strongly on the functional and the U, and whose real carriers often hop as small polarons."}}, "run_times": {"this_property": ["r²SCAN+U single point with band energies, 11 runs (80 atoms, 4×4×4 k-mesh, spin-polarised): from 31 s (bands at 1 k-point) to 4.6 min (bands at 108 k-points) on 16 vCPUs (AMD EPYC), summing to 32 min.", "BoltzTraP2, band interpolation and Boltzmann transport (80 atoms, 42 bands, 166 irreducible k-points): 8 s on 4 vCPUs (Intel Xeon).", "Together these used 8.5 vCPU-hours."]}}